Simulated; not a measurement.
{"formula": "SrScO(AsO4)", "space_group": "C2/c", "property": "Seebeck coefficient against doping and temperature", "of": {"carriers": "electrons"}, "method": {"name": "Boltzmann equation at a constant relaxation time, on HSE06's bands with spin–orbit coupling, as our own script fitted them to its levels and r²SCAN's", "program": "The DFT code and BoltzTraP2 26.3.1", "known_error": "In our only tests with gaps over 1 eV in r²SCAN, on three oxides and TiCoSb, whose gaps reach 2.2 eV, it fell short of all 14 measured coefficients, typically by a third."}, "notes": ["BoltzTraP2 interpolated the bands from 325 k-points that symmetry leaves distinct, and misses further points near the edges by about 1 meV.", "Each mass is that of one parabolic band with as many electrons and the same conductivity or Seebeck coefficient.", "The values without an axis are for grains of all orientations side by side. In so low a symmetry the axes are the conductivity's principal ones, which are found anew at each doping and temperature.", "While one sign of carrier conducts, the coefficient depends on how the relaxation time changes with energy, and not on its length. The second set of values has scattering in proportion to the density of states, which in doped crystals missed measurements by more, nearly always falling short, and sometimes had the wrong sign.", "The highest power factor is sought among the dopings of 10¹⁷ to 10²¹ per cm³ that give the coefficient the carriers' own sign, and leave the Fermi level within 0.5 eV of the gap.", "Doping only moves the Fermi level in the static crystal's bands, which is crude at 10²¹ per cm³. Phonon drag and polarons are left out, and whether the crystal can be so doped or so heated isn't calculated.", "The remaining notes are on the crystal's structure and ground state.", "The gap in r²SCAN is typically 20 to 30% too narrow, by our tests."], "caution": "Some of these results are doubtful; see the notes after them.", "values": {"net_doping_per_cm3": [1e+18, 1e+19, 1e+20, 1e+21], "seebeck_coefficient_microvolt_per_K": {"300 K": [-399, -209, -68, null], "600 K": [-491, -296, -123, null], "900 K": [-545, -349, -166, null]}, "seebeck_coefficient_with_scattering_by_density_of_states_microvolt_per_K": {"300 K": [-349, -164, -41, null], "600 K": [-439, -245, -83, null], "900 K": [-491, -295, -117, null]}, "seebeck_coefficient_by_axis_microvolt_per_K": {"best conducting": {"300 K": [-400, -209, -68, null], "600 K": [-491, -296, -123, null], "900 K": [-546, -349, -166, null]}, "second": {"300 K": [-399, -209, -68, null], "600 K": [-491, -296, -124, null], "900 K": [-546, -349, -166, null]}, "third": {"300 K": [-399, -209, -67, null], "600 K": [-491, -295, -123, null], "900 K": [-545, -348, -165, null]}}, "conductivity_over_relaxation_time_1e18_per_ohm_m_s": {"300 K": [0.057, 0.57, 5.3, null], "600 K": [0.054, 0.54, 5.1, null], "900 K": [0.052, 0.52, 5.0, null]}, "conductivity_over_relaxation_time_by_axis_1e18_per_ohm_m_s": {"best conducting": {"300 K": [0.063, 0.62, 5.8, null], "600 K": [0.06, 0.6, 5.7, null], "900 K": [0.057, 0.57, 5.5, null]}, "second": {"300 K": [0.061, 0.6, 5.6, null], "600 K": [0.058, 0.58, 5.5, null], "900 K": [0.055, 0.55, 5.3, null]}, "third": {"300 K": [0.048, 0.47, 4.4, null], "600 K": [0.046, 0.45, 4.3, null], "900 K": [0.043, 0.43, 4.1, null]}}, "fermi_level_above_the_conduction_band_bottom_eV": {"300 K": [-0.05, 0.02, 0.15, null], "600 K": [-0.17, -0.04, 0.14, null], "900 K": [-0.3, -0.12, 0.11, null]}, "conductivity_mass_in_electron_masses": {"300 K": [0.49, 0.5, 0.53, null], "600 K": [0.52, 0.52, 0.55, null], "900 K": [0.54, 0.54, 0.57, null]}, "seebeck_mass_in_electron_masses": {"300 K": [0.48, 0.48, 0.5, null], "600 K": [0.49, 0.49, 0.5, null], "900 K": [0.5, 0.5, 0.51, null]}, "highest_power_factor_over_relaxation_time_1e10_W_per_m_K2_s": {"300 K": 2.8, "600 K": 7.8, "900 K": 14}, "doping_at_that_power_factor_per_cm3": {"300 K": 3e+19, "600 K": 8e+19, "900 K": 1e+20}, "seebeck_coefficient_at_that_power_factor_microvolt_per_K": {"300 K": -130, "600 K": -135, "900 K": -140}, "gap_of_these_bands_eV": 4.76}, "structure": {"cell": {"a": 6.966, "b": 9.352, "c": 7.308, "beta": 112.55}, "sites": [["Sr", "4e", 0, 0.3272, 0.25], ["Sc", "4a", 0, 0, 0], ["As", "4e", 0, 0.6804, 0.25], ["O", "4e", 0, 0.0761, 0.25], ["O", "8f", 0.1046, 0.2159, 0.6214], ["O", "8f", 0.1743, 0.4285, 0.9176]], "relaxed_in": "r²SCAN", "starting_structure": "a calculated one from the Alexandria database"}, "ground_state": {"method": "r²SCAN", "program": "dft", "energy_above_hull_meV_per_atom": 30, "magnetic_order": "none"}, "notes_on_the_results": {"notes": ["The bands are r²SCAN's, corrected by a fit to HSE06's own levels at 40 k-points. Near the edges the fit misses a point that is left out of it by about 2 meV, on average.", "The bands have a gap of 4.76 eV, against a gap of 3.57 eV in r²SCAN with spin–orbit coupling.", "Within 0.3 eV of their bottom, the conduction bands have minima at Γ (one valley).", "A null Seebeck coefficient at one doping is where the Fermi level would lie over 0.5 eV beyond the gap, which wasn't calculated."]}, "run_times": {"this_property": ["r²SCAN+SOC single point with band energies, 7 runs (16 atoms, 45 k-points): from 11 s (bands at 10 k-points) to 38 s (bands at 87 k-points) on 16 vCPUs, summing to 3.2 min.", "Gaussian-process model of a hybrid's correction to the bands, 3 runs: 1 to 2 s each on 4 vCPUs (AMD EPYC), summing to 5 s.", "HSE06+SOC single point with band energies, 3 runs (16 atoms, 3×3×3 k-mesh, light settings): from 82 s to 2.1 min (both of those: bands at 9 k-points) on 16 vCPUs (AMD EPYC), summing to 5.0 min.", "BoltzTraP2, band interpolation and Boltzmann transport (16 atoms, 7 bands, 325 irreducible k-points): 6 s on 4 vCPUs (AMD EPYC).", "BoltzTraP2, band interpolation and search for valleys (16 atoms, 7 bands, 325 irreducible k-points): 4 s on 4 vCPUs (AMD EPYC).", "Together these used 2.2 vCPU-hours."]}}